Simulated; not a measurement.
{"formula": "Zr6CoIn2", "space_group": "P-62m", "property": "electric field gradients and quadrupole couplings", "method": {"name": "r²SCAN", "program": "dft", "known_error": "In our tests on 74 crystals, none a known magnet or with a U, 83 quadrupole couplings lay typically 10% from the measured ones, but small ones can be far off, and in four salts with nearly degenerate d orbitals Fe's Mössbauer splittings were mostly 1.6 to 3 times too large."}, "notes": ["The gradients are for atoms at rest. Vzz is the tensor's principal value of largest size. A coupling is the size of eQVzz/h, for the isotope's tabulated quadrupole moment Q (Stone, IAEA, INDC(NDS)-0833, 2021). A site's number counts its element's sites in the structure's order.", "Spin–orbit coupling is left out, which can move the gradients at and beside In. In our tests it moved some heavy elements' by next to nothing, and Bi's in Bi₂Se₃ by over half.", "The gradients are those of the magnetic state, whose order, uneven filling of the orbitals or slight distortion can give a site a gradient or an asymmetry that the structure's symmetry forbids. Where it makes a site's atoms differ, the largest is given. An NQR line leaves out the hyperfine field of that order, which would split it.", "The remaining notes are on the crystal's structure and ground state.", "r²SCAN puts the magnetic metals Cr, Fe and Co too low in energy beside many of their compounds, so one that has been made can seem unstable, most of all where that element is among its competing phases."], "caution": "Some of these results are doubtful; see the notes after them.", "structure": {"cell": {"a": 8.125, "c": 3.394}, "sites": [["Zr", "3f", 0.3897, 0, 0], ["Zr", "3g", 0.7608, 0, 0.5], ["Co", "1a", 0, 0, 0], ["In", "2d", "1/3", "2/3", 0.5]], "relaxed_in": "r²SCAN", "starting_structure": "a calculated one from the Materials Cloud three-dimensional crystals database, as copied in the data set Massive Atomic Diversity"}, "values": {"sites": {"Zr1": {"Vzz_1e21_V_per_m2": -9.62, "asymmetry": 0.47, "isotope": "91Zr", "quadrupole_coupling_size_MHz": 40.9, "highest_NQR_line_MHz": 11.8}, "Zr2": {"Vzz_1e21_V_per_m2": 1.27, "asymmetry": 0.85, "isotope": "91Zr", "quadrupole_coupling_size_MHz": 5.42, "highest_NQR_line_MHz": 1.47}, "Co": {"Vzz_1e21_V_per_m2": 8.77, "asymmetry": 0.0, "isotope": "59Co", "quadrupole_coupling_size_MHz": 89.0, "highest_NQR_line_MHz": 19.1}, "In": {"Vzz_1e21_V_per_m2": 15.7, "asymmetry": 0.0, "Vzz_axis": "along c (towards a neighbouring In)", "isotope": "115In", "quadrupole_coupling_size_MHz": 292, "highest_NQR_line_MHz": 48.7}}}, "ground_state": {"method": "r²SCAN", "program": "dft", "energy_above_hull_meV_per_atom": 23, "magnetic_order": "ferromagnetic"}, "notes_on_the_results": {"notes": ["By Löwdin's projections, In's p orbital along the axis of Vzz holds 0.74 electrons, and the two across it 0.98 each on average. These counts move charge from anions to cations, so they compare only between sites with like neighbours, and to about 0.03 electron. They can explain a change of tens of percent in a gradient, but no smaller one.", "At Zr1, Zr2 and Co, a coarser mesh of k-points may change the gradient by up to a quarter, or by 0.04 × 10²¹ V/m² where it is small.", "Where the asymmetry is near 1, Vzz's sign and axis say little.", "The remaining notes are on the crystal's structure and ground state.", "DFT often gives a metal weak moments that the real one lacks, so this one's may not be real."]}, "run_times": {"this_property": ["r²SCAN single point with electric field gradients, 2 runs (9 atoms, spin-polarised): 57 s (1,216 k-points) and 81 s (2,400 k-points) on 16 vCPUs (AMD EPYC).", "r²SCAN single point (9 atoms, 576 k-points, spin-polarised): 2.0 min on 4 vCPUs (AMD EPYC).", "Together these used 45 vCPU-minutes."]}}